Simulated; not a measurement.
{"formula": "Ta3Nb2In", "space_group": "C2/m", "property": "relaxed structure and formation energy", "method": {"name": "r²SCAN", "program": "dft", "known_error": "On alloys and other crystals with few anions or none in our tests, it missed measured formation enthalpies by 0.05 eV per atom and volumes by 1.5% on average. Its competing phases and elements may have used any of our builds. Put on one zero, their energies agreed within 0.13 meV per atom in nine of ten, but about one magnetic run in fifty ended in another state."}, "notes": ["A learned potential took the relaxation's first steps, and DFT finished it. No distortion of lower symmetry was looked for, except any that an order of spins or orbitals brings, so the crystal may be unstable against one.", "The values with spin–orbit coupling rest on a further run, with no atom moved. All the others leave it out.", "The hull is built from a list of measured and predicted phases of these elements, in the same method. Most of those were relaxed by a learned potential and then loosely by DFT, which in a few left the potential's cell as it was.", "In our tests the cohesive energies of 22 transition metals missed by 0.4 eV per atom on average, and a compound carries its elements' errors in proportion.", "The states at the Fermi level are averaged over about 0.1 eV.", "A label such as Ta1 counts that element's sites, in the structure's order.", "The formation energy is relative to bcc Ta, bcc Nb and tetragonal In.", "Our list of phases has no other structure of this formula, so none was compared."], "values": {"formation_energy_eV_per_atom": 0.01, "energy_above_hull_meV_per_atom": 62, "cohesive_energy_eV_per_atom": 6.51, "band_gap_eV": 0.0, "states_at_fermi_level_per_eV_per_atom": 0.86, "unenhanced_sommerfeld_coefficient_mJ_per_K2_per_mol_of_atoms": 2.03, "density_g_per_cm3": 12.56, "volume_Å3_per_atom": 18.58, "magnetic_order": "none", "formation_energy_with_spin_orbit_eV_per_atom": 0.006, "band_gap_with_spin_orbit_eV": 0.0, "states_at_fermi_level_with_spin_orbit_per_eV_per_atom": 0.87, "dimensions_of_bonding": 3, "is_polar": false, "nearest_neighbours_Å": {"Ta–Nb": 2.71, "Nb–Nb": 2.72, "Nb–In": 2.89}, "neighbours": {"Ta1": "4 Nb (1 at 2.87, 2 at 2.90 and 1 at 2.96 Å), 7 Ta at 2.92 to 3.35 Å and 3 In (2 at 3.27 and 1 at 3.30 Å)", "Ta2": "5 Nb (1 at 2.74, 2 at 2.92 and 2 at 3.29 Å), 7 Ta at 2.86 to 3.27 Å and 1 In at 2.97 Å", "Ta3": "5 Nb (1 at 2.71 and 4 at 3.26 to 3.36 Å), 8 Ta (6 at 2.85 to 2.92 and 2 at 3.35 Å) and 1 In at 2.91 Å", "Nb1": "3 Nb (1 at 2.72, 1 at 2.93 and 1 at 3.47 Å), 7 Ta at 2.74 to 3.36 Å and 4 In (2 at 2.99 and 2 at 3.34 Å)", "Nb2": "7 Ta at 2.71 to 3.33 Å, 4 Nb (1 at 2.72, 1 at 3.47 and 2 at 3.52 Å) and 3 In (1 at 2.89 and 2 at 2.91 Å)", "In": "7 Nb at 2.89 to 3.34 Å, 5 Ta at 2.91 to 3.30 Å and 1 In at 2.99 Å"}, "lowest_mixture_of_other_formulas": [{"formula": "Ta", "space_group": "P-42_1m", "share_of_atoms": 0.5, "formation_energy_eV_per_atom": -0.01, "lies_below_the_elements_reference": true, "structure_is_from": "the Materials Project"}, {"formula": "Nb3In", "space_group": "P4/mmm", "share_of_atoms": 0.41, "formation_energy_eV_per_atom": -0.085, "structure_is_from": "Alexandria"}, {"formula": "Nb2In5", "space_group": "P4/mbm", "share_of_atoms": 0.09, "formation_energy_eV_per_atom": -0.135, "structure_is_by_analogy": true}], "energy_above_that_mixture_meV_per_atom": 62}, "structure": {"cell": {"a": 13.679, "b": 4.764, "c": 9.31, "beta": 132.69}, "sites": [["Ta", "4i", 0.0831, 0, 0.214], ["Ta", "4i", 0.2423, 0, 0.1092], ["Ta", "4i", 0.4145, 0, 0.0367], ["Nb", "4i", 0.0904, 0, 0.7136], ["Nb", "4i", 0.2543, 0, 0.6436], ["In", "4i", 0.4109, 0, 0.5396]], "relaxed_in": "r²SCAN", "before_relaxation": {"source": "a calculated one from the Alexandria database", "space_group": "C2/m", "cell": {"a": 13.775, "b": 4.772, "c": 9.384, "beta": 132.93}, "sites": [["Ta", "4i", 0.0835, 0, 0.2136], ["Ta", "4i", 0.2433, 0, 0.1107], ["Ta", "4i", 0.414, 0, 0.0365], ["Nb", "4i", 0.0919, 0, 0.7154], ["Nb", "4i", 0.2551, 0, 0.6436], ["In", "4i", 0.4114, 0, 0.5402]]}}, "notes_on_the_results": {"notes": ["No lower state came from starting with parallel or opposed spins."]}, "run_times": {"relaxation_and_ground_state": ["The learned potential PET-MAD, first guess at the structure, which DFT may not use (12 atoms): 12 s on 4 vCPUs (Intel Xeon).", "r²SCAN single point, 2 runs (12 atoms): 21 s (144 k-points, light settings) and 30 s (45 k-points, spin-polarised) on 4 vCPUs (Intel Xeon).", "r²SCAN single point, 17 runs: from 8 s (12 atoms, 144 k-points, spin-polarised, light settings) to 49 s (24 atoms, 72 k-points, spin-polarised, light settings) on 16 vCPUs, summing to 4.5 min.", "r²SCAN relaxation (12 atoms, 160 k-points, 7 steps): 12 s on 16 vCPUs (AMD EPYC).", "r²SCAN single point with band energies (12 atoms, 225 k-points, bands at 309 k-points): 13 s on 16 vCPUs (AMD EPYC).", "r²SCAN single point with density of states (12 atoms, 108 k-points, 864-point k-mesh for the density of states): 7 s on 16 vCPUs (AMD EPYC).", "r²SCAN+SOC single point with density of states (12 atoms, 108 k-points, 864-point k-mesh for the density of states): 52 s on 16 vCPUs (Intel Xeon).", "Together these used 98 vCPU-minutes."]}}